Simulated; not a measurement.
{"material": "Fm-3m Co₂MnSi(111) on P6₃/mmc Er(0001)", "family": "joints between two conductors", "design": {"substrate": "Er", "film": "Co2MnSi", "fit": 1}, "method": "One abrupt interface between two stoichiometric slabs in vacuum, at 0 K, with the film strained to the substrate. Indices are on the axes of each space group's standard setting. Each crystal was relaxed beforehand in r²SCAN+rVV10 in VASP. The learned potential PET-MAD ranked its faces and endings, and with D3 chose the arrangement, and but for magnetic metals and some other magnets set the film's thinning and inner displacements and each slab's far face, which DFT holds as they are. r²SCAN+rVV10 in our DFT code (PAW, 480 eV, dipole correction) relaxed up to 6 Å on each side of the interface, and the same atoms of each slab alone, for up to three pairs of endings. The values are those of the pair with the highest work of separation less the cost of its two cuts, which is the potential's less what the bare slabs gain in DFT.", "check_against_measurements": {"summary": "The works were compared with published values for 30 pairs. The 6 pairs of solid elements, whose values rest on estimated surface energies, were 0.27 J/m² off (root mean square), but the 24 of a metal on a carbide, nitride or boride, mostly measured as liquid drops and then raised by 28% (the median by which the solid metals' calculated surface energies exceed their liquids' measured surface tensions), were 1.3 J/m² too high on average, and their differences hardly beat predicting none (1.15 against 1.26 J/m²). The work functions of 41 faces, nearly all of elements, were 0.31 eV off, and 0.11 eV too low on average. Works between other compounds, and the distance, are unchecked. About a fifth of the library was added after this comparison: most of its magnets, ordered alloys and semimetals, every crystal of over 24 atoms, and those with Pr, Nd or a noble gas.", "properties": {"work of separation": {"bar": "missed, with an error in a change of 1.18 J/m², against a bar of 0.45 and 1.44 for predicting no change", "least_change_taken_as_resolved": "1.45 J/m²"}, "contact potential": {"bar": "missed, with an error in a change of 0.41 eV, against a bar of 0.30 and 0.82 for predicting no change", "least_change_taken_as_resolved": "0.45 eV"}}}, "known_limit": "Where our DFT code holds a lanthanide's 4f shell in the core, it uses pslibrary's PAW files with an added f projector. That projector was set by agreement with VASP, so a repeat in VASP isn't wholly independent.", "warnings": ["The 4f electrons of Er are held in the core, as for a trivalent atom, by pslibrary's PAW files with an added f projector that was set by agreement with VASP.", "Nothing tests how far the two crystals would react in time, or whether this interface could be grown. Other faces, endings or oxygen contents can give very different values."], "caution": "Some of these results are doubtful; see the notes after them.", "substrate": {"formula": "Er", "space_group": "P6_3/mmc", "lattice_lengths_A": [3.568, 3.568, 5.516], "face": "(0001)", "cells_in_the_ending": 1, "outer_planes_before_relaxing": "Er, Er at 2.8 Å", "bare_work_function_eV": 3.39}, "film": {"formula": "Co2MnSi", "space_group": "Fm-3m", "lattice_lengths_A": [5.573, 5.573, 5.573], "face": "(111)", "cells_in_the_ending": 1, "outer_planes_before_relaxing": "Co, Mn at 0.8 Å, Co at 1.6 Å, Si at 2.4 Å", "on_the_relaxed_bare_face": "each element's outermost atom lies at a depth of 0.0 Å for Co, 0.7 Å for Mn and 2.2 Å for Si", "note": "The lattice lengths are the unstrained crystal's, and the bare levels the strained film's.", "bare_work_function_eV": 4.22}, "fit": "3 cells of Co₂MnSi(111) on 4 of Er(0001), with [11-2] along [11-20], in 44.1 Å² and 68 atoms; the film is strained by +4.6% and +4.6% in the plane and −5.0% along its normal", "values": {"work_of_separation_J_per_m2": 4.25, "shortest_distance_across_A": 2.39, "contact_potential_eV": 0.83}, "standard_errors": {"work_of_separation_J_per_m2": 0.28, "contact_potential_eV": 0.04, "shortest_distance_across_A": 0.08}, "definitions": {"work_of_separation_J_per_m2": "The energy to part the interface into two relaxed slabs, with the film still strained.", "shortest_distance_across_A": "The shortest distance between an atom of the substrate and one of the film.", "contact_potential_eV": "The film's work function less the substrate's, on the bare faces that join.", "standard_errors": "Rough allowances for tied endings, a field in a slab, charge in r²SCAN's bands or a semimetal's gap on the k-mesh. They aren't statistical, and leave out the method's own error."}, "search": ["the learned potential PET-MAD, with D3's dispersion, relaxed 30 placings of 3 pairs of endings, and has a work of separation of 4.09 J/m² for this one", "Er ends, before relaxing and in one cell of its face, in Er, Er at 2.8 Å", "Co₂MnSi ends, before relaxing and in one cell of its face, in Co, Mn at 0.8 Å, Co at 1.6 Å, Si at 2.4 Å", "the potential has no spin, and was given Y in place of Er and Ni in place of Co", "in the search, ferromagnetic Co₂MnSi kept its bulk's structure throughout"], "other_endings": ["in the same DFT with Co₂MnSi ending in Si, Co at 0.8 Å, Mn at 1.6 Å, Co at 2.4 Å, which ranks 0.15 J/m² behind: contact potential +1.98 eV and work of separation 3.97 J/m², with a bare work function of 5.36 eV for Co₂MnSi and Si–Er nearest across (its joined cell's furthest atom, of Er, moved 0.43 Å; less sure, for an unsettled relaxation)", "in the same DFT with Co₂MnSi ending in Mn, Co at 0.8 Å, Si at 1.6 Å, Co at 2.4 Å, which ranks 0.57 J/m² behind: contact potential +0.75 eV and work of separation 3.68 J/m², with a bare work function of 4.14 eV for Co₂MnSi and Mn–Er nearest across (its joined cell's furthest atom, of Er, moved 0.65 Å)", "another pair of endings ties with the first, in this ranking or in the potential's alone, so its values could have come first"], "bonding": "shortest distance across 2.39 Å (Co–Er, the film's atom first); contacts within 1.17 times their covalent radii and 0.7 Å of both atoms' shortest: Co–Er 22.7 per nm² at 2.39–3.09 Å, Mn–Er 15.9 per nm² at 2.77–3.03 Å", "structure": {"cell_A": [[7.137, 0.0, 0.0], [-3.568, 6.181, 0.0], [0.0, 0.0, 38.4]], "symbols": "Er Er Er Er Er Er Er Er Er Er Er Er Er Er Er Er Er Er Er Er Si Co Mn Co Si Co Mn Co Si Co Mn Co Si Co Mn Co Si Co Mn Co Si Co Mn Co Si Co Mn Co Si Co Mn Co Si Co Mn Co Si Co Mn Co Si Co Mn Co Si Co Mn Co", "substrate_atoms": 20, "positions_from_the_learned_potential_A": [[1.78, 1.02, 6.85], [0.0, 2.06, 9.62], [1.78, 1.03, 12.51], [0.09, 2.06, 15.35], [2.11, 0.49, 18.59], [0.0, 4.11, 6.85], [-1.78, 5.15, 9.62], [0.0, 4.12, 12.51], [-1.82, 5.08, 15.35], [0.02, 4.13, 18.15], [5.35, 1.02, 6.85], [3.57, 2.06, 9.62], [5.35, 1.03, 12.51], [3.57, 2.06, 15.46], [5.69, 1.58, 18.59], [3.57, 4.11, 6.85], [1.78, 5.15, 9.62], [3.57, 4.12, 12.51], [1.75, 5.23, 15.35], [2.96, 4.13, 18.59], [1.21, 2.07, 31.55], [2.4, 0.01, 30.79], [3.59, 2.07, 30.02], [1.21, 2.07, 29.26], [2.4, 0.01, 28.49], [3.59, 2.07, 27.73], [1.21, 2.07, 26.97], [2.4, 0.01, 26.2], [3.59, 2.07, 25.44], [1.21, 2.07, 24.67], [2.4, 0.01, 23.91], [3.59, 2.07, 23.15], [1.21, 2.07, 22.38], [2.4, 0.01, 21.62], [3.59, 2.07, 20.85], [1.21, 2.07, 20.09], [-2.36, 4.13, 31.55], [-1.17, 2.07, 30.79], [0.02, 4.13, 30.02], [-2.36, 4.13, 29.26], [-1.17, 2.07, 28.49], [0.02, 4.13, 27.73], [-2.36, 4.13, 26.97], [-1.17, 2.07, 26.2], [0.02, 4.13, 25.44], [-2.36, 4.13, 24.67], [-1.17, 2.07, 23.91], [0.02, 4.13, 23.15], [-2.36, 4.13, 22.38], [-1.17, 2.07, 21.62], [0.02, 4.13, 20.85], [-2.36, 4.13, 20.09], [4.78, 0.01, 31.55], [2.4, 4.13, 30.79], [0.02, 0.01, 30.02], [4.78, 0.01, 29.26], [2.4, 4.13, 28.49], [0.02, 0.01, 27.73], [4.78, 0.01, 26.97], [2.4, 4.13, 26.2], [0.02, 0.01, 25.44], [4.78, 0.01, 24.67], [2.4, 4.13, 23.91], [0.02, 0.01, 23.15], [4.78, 0.01, 22.38], [2.4, 4.13, 21.62], [0.02, 0.01, 20.85], [4.78, 0.01, 20.09]], "relaxed_positions_A": [[1.78, 1.02, 6.85], [0.0, 2.06, 9.62], [1.78, 1.03, 12.51], [0.06, 2.04, 15.29], [2.04, 0.58, 18.49], [0.0, 4.11, 6.85], [-1.78, 5.15, 9.62], [0.0, 4.12, 12.51], [-1.84, 5.12, 15.3], [0.01, 4.13, 17.98], [5.35, 1.02, 6.85], [3.57, 2.06, 9.62], [5.35, 1.03, 12.51], [3.57, 2.06, 15.36], [5.65, 1.47, 18.49], [3.57, 4.11, 6.85], [1.78, 5.15, 9.62], [3.57, 4.12, 12.51], [1.78, 5.22, 15.3], [3.06, 4.14, 18.49], [1.2, 2.06, 31.54], [2.39, -0.0, 30.78], [3.58, 2.06, 30.01], [1.2, 2.06, 29.25], [2.39, -0.0, 28.48], [3.58, 2.06, 27.72], [1.2, 2.06, 26.96], [2.39, -0.0, 26.19], [3.58, 2.06, 25.43], [1.21, 2.06, 24.58], [2.4, 0.01, 23.8], [3.58, 2.06, 23.04], [1.21, 2.06, 22.27], [2.37, 0.05, 21.39], [3.59, 2.06, 20.63], [1.12, 2.21, 19.96], [-2.37, 4.12, 31.54], [-1.18, 2.06, 30.78], [0.01, 4.12, 30.01], [-2.37, 4.12, 29.25], [-1.18, 2.06, 28.48], [0.01, 4.12, 27.72], [-2.37, 4.12, 26.96], [-1.18, 2.06, 26.19], [0.01, 4.12, 25.43], [-2.37, 4.13, 24.58], [-1.18, 2.06, 23.8], [0.02, 4.12, 23.09], [-2.36, 4.12, 22.27], [-1.2, 2.02, 21.39], [0.02, 4.12, 20.75], [-2.19, 4.12, 19.96], [4.77, -0.0, 31.54], [2.39, 4.12, 30.78], [0.01, -0.0, 30.01], [4.77, -0.0, 29.25], [2.39, 4.12, 28.48], [0.01, -0.0, 27.72], [4.77, -0.0, 26.96], [2.39, 4.12, 26.19], [0.01, -0.0, 25.43], [4.78, 0.0, 24.58], [2.4, 4.12, 23.8], [0.02, 0.0, 23.05], [4.78, 0.0, 22.27], [2.45, 4.12, 21.39], [0.02, 0.0, 20.65], [4.69, -0.14, 19.96]], "largest_force_eV_per_A": 0.102}, "notes_on_the_results": {"warnings": ["Relaxation hadn't settled in the joined cell (0.10 eV/Å)."]}, "run_times": ["structure search with the learned potential PET-MAD and D3 (68 atoms): 105 s on 16 vCPUs (Intel Xeon).", "r²SCAN+rVV10 relaxation of a slab in our DFT code, 5 runs (68 atoms): 3,692 to 6,777 s each on 16 vCPUs (Intel Xeon).", "r²SCAN+rVV10 single point of a slab in our DFT code, 6 runs (20 to 68 atoms): 100 to 2,083 s each on 16 vCPUs (Intel Xeon).", "r²SCAN+rVV10 relaxation of a slab in our DFT code, 8 runs (20 to 68 atoms): 109 to 5,748 s each on 16 vCPUs (Intel Xeon).", "r²SCAN+rVV10 single point of a slab in our DFT code (68 atoms): 13,165 s on 16 vCPUs (Intel Xeon)."]}